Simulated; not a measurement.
{"formula": "Ba2Te3O10", "space_group": "C2/m", "property": "relaxed structure and formation energy", "method": {"name": "r²SCAN", "program": "our DFT code", "known_error": "On oxides and halides in our tests, it missed measured formation enthalpies by 0.07 eV per atom and volumes by 1% on average. Its competing phases and elements may have used any of our builds. Put on one zero, their energies agreed within 0.13 meV per atom in nine of ten, but about one magnetic run in fifty ended in another state."}, "notes": ["A learned potential took the relaxation's first steps, and DFT finished it. No distortion of lower symmetry was looked for, except any that an order of spins or orbitals brings, so the crystal may be unstable against one.", "The values with spin–orbit coupling rest on a further run, with no atom moved. All the others leave it out. In our tests on six compounds, our DFT code and VASP differed by 0.01 eV per atom on average in the coupling's effect on the formation energy.", "The hull is built from a list of measured and predicted phases of these elements, in the same method. Most of those were relaxed by a learned potential and then loosely by DFT, which in a few left the potential's cell as it was.", "A label such as Ba1 counts that element's sites, in the structure's order.", "The formation energy is relative to bcc Ba, trigonal Te and O₂ molecules.", "Our list of phases has no other structure of this formula, so none was compared."], "caution": "Some of these results are doubtful; see the notes after them.", "values": {"formation_energy_eV_per_atom": -1.685, "energy_above_hull_meV_per_atom": 102, "cohesive_energy_eV_per_atom": 4.3, "band_gap_eV": 0.68, "gap_is_direct": false, "least_direct_gap_eV": 0.72, "density_g_per_cm3": 6.05, "volume_Å3_per_atom": 14.95, "magnetic_order": "none", "formation_energy_with_spin_orbit_eV_per_atom": -1.672, "band_gap_with_spin_orbit_eV": 0.68, "least_direct_gap_with_spin_orbit_eV": 0.72, "dimensions_of_bonding": 3, "is_polar": false, "nearest_neighbours_Å": {"Te–O": 1.84, "Ba–O": 2.73}, "neighbours": {"Ba1": "12 O at 2.73 to 3.19 Å [BaO₁₂ cuboctahedron]", "Ba2": "12 O at 2.84 to 3.36 Å [1 more O at 3.69 Å]", "Te1": "6 O (2 at 1.99, 2 at 2.09 and 2 at 2.43 Å) and 1 Te at 2.93 Å", "Te2": "6 O at 1.85 to 2.00 Å [TeO₆ octahedron, angles 82 to 101°]", "Te3": "6 O (5 at 1.84 to 2.02 and 1 at 2.45 Å) [TeO₅ square pyramid]", "O1": "2 Te at 2.00 Å (180° apart) and 4 Ba (2 at 3.06 and 2 at 3.36 Å)", "O2 and O3": "2 Te at 1.99 to 2.02 Å (99 to 104° apart) and 2 Ba at 2.97 to 3.22 Å", "O4 and O8": "1 Te at 1.85 Å and 3 Ba at 2.73 to 3.08 Å", "O5": "2 Te at 1.89 and 2.45 Å (173° apart) and 3 Ba (2 at 3.01 and 1 at 3.08 Å)", "O6": "3 Te (1 at 1.84 and 2 at 2.43 Å)", "O7": "2 Te at 1.96 and 2.09 Å (129° apart) and 2 Ba at 2.88 and 2.94 Å"}, "shortest_distances_of_other_pairs_Å": {"Ba–Te": 3.59}, "lowest_mixture_of_other_formulas": [{"formula": "BaTe2O6", "space_group": "Cmcm", "share_of_atoms": 0.6, "formation_energy_eV_per_atom": -1.68, "structure_is_from": "the Materials Project"}, {"formula": "BaTeO4", "space_group": "Pbcn", "share_of_atoms": 0.4, "formation_energy_eV_per_atom": -1.948, "structure_is_from": "the Materials Project"}], "energy_above_that_mixture_meV_per_atom": 102}, "structure": {"cell": {"a": 18.703, "b": 5.958, "c": 8.649, "beta": 111.46}, "sites": [["Ba", "4i", 0.1209, 0, 0.7309], ["Ba", "4i", 0.2095, 0, 0.3071], ["Te", "4g", 0, 0.2541, 0], ["Te", "4i", 0.3205, 0, 0.9939], ["Te", "4i", 0.4211, 0, 0.5321], ["O", "4e", 0.25, 0.25, 0], ["O", "4h", 0, 0.2922, 0.5], ["O", "4i", 0.0246, 0, 0.1595], ["O", "4i", 0.274, 0, 0.7647], ["O", "4i", 0.3572, 0, 0.2289], ["O", "4i", 0.468, 0, 0.7601], ["O", "8j", 0.1133, 0.2474, 0.0104], ["O", "8j", 0.1475, 0.2657, 0.4998]], "relaxed_in": "r²SCAN", "before_relaxation": {"source": "a calculated one from the Alexandria database", "space_group": "C2/m", "cell": {"a": 18.918, "b": 6.033, "c": 8.81, "beta": 110.68}, "sites": [["Ba", "4i", 0.1221, 0, 0.7324], ["Ba", "4i", 0.2107, 0, 0.3005], ["Te", "4g", 0, 0.2537, 0], ["Te", "4i", 0.3205, 0, 0.9937], ["Te", "4i", 0.4223, 0, 0.539], ["O", "4e", 0.25, 0.25, 0], ["O", "4h", 0, 0.2919, 0.5], ["O", "4i", 0.0231, 0, 0.1584], ["O", "4i", 0.2744, 0, 0.7666], ["O", "4i", 0.3542, 0, 0.2251], ["O", "4i", 0.4683, 0, 0.7652], ["O", "8j", 0.1132, 0.2468, 0.0117], ["O", "8j", 0.1467, 0.2659, 0.4981]]}}, "notes_on_the_results": {"notes": ["With a gap as narrow as this crystal's, r²SCAN can put the wrong valley lowest, as it does in Ge.", "Through its 12 O, Ba1 shares faces with 3 Ba and 5 Te, edges with 2 Ba and 2 Te, and corners with 5 Ba and 2 Te. Through its 12 O, Ba2 shares faces with 3 Ba and 4 Te, edges with 3 Ba and 2 Te, and corners with 5 Ba and 2 Te. Through its 6 O, Te1 shares edges with 4 Ba and 2 Te, and corners with 4 Te (Te–O–Te 129 to 142°). Through its 6 O, Te2 shares faces with 6 Ba, and corners with 5 Te (Te–O–Te 129 to 180°). Through its 6 O, Te3 shares faces with 3 Ba, an edge with 1 Te, and corners with 4 Ba and 3 Te (Te–O–Te 142 to 173°).", "No moments survive from a start with parallel spins.", "The band gap is indirect, from the zone-boundary point k = (0, 0, 0.5) to Γ. The least direct gap lies at Γ. Here k is in the reciprocal axes of the conventional cell.", "At its size, the gap in r²SCAN is typically 20 to 40% too narrow, by our tests, and can be under half the real one."]}, "run_times": {"relaxation_and_ground_state": ["The learned potential PET-MAD, first guess at the structure, which DFT may not use (30 atoms): 16 s on 4 vCPUs (Intel Xeon).", "Our DFT code, r²SCAN single point, 2 runs (30 atoms): 9 s (100 k-points) and 12 s (24 k-points, spin-polarised) on 16 vCPUs (AMD EPYC).", "Our DFT code, r²SCAN single point (30 atoms, 36 k-points): 14 s on 4 vCPUs (AMD EPYC).", "Our DFT code, r²SCAN relaxation (30 atoms, 48 k-points, 12 steps): 27 s on 16 vCPUs (AMD EPYC).", "Our DFT code, r²SCAN single point with band energies, 2 runs (30 atoms, 72 k-points): 17 s (bands at 21 k-points) and 25 s (bands at 104 k-points) on 16 vCPUs (AMD EPYC).", "Our DFT code, r²SCAN+SOC single point with band energies (30 atoms, 36 k-points, bands at 11 k-points): 18 s on 16 vCPUs (AMD EPYC).", "Together these used 31 vCPU-minutes."]}}